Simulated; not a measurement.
{"formula": "Cs3K2NpO6", "space_group": "C2/m", "property": "electric field gradients and quadrupole couplings", "method": {"name": "r²SCAN", "program": "dft", "known_error": "In our tests on 74 crystals, 83 quadrupole couplings of various elements lay typically 10% from the measured ones, and within 25% four times in five, though small ones can be far off."}, "notes": ["The gradients are for atoms at rest. Vzz is the tensor's principal value of largest size. A coupling is the size of eQVzz/h, for the isotope's tabulated quadrupole moment Q (Stone, IAEA, INDC(NDS)-0833, 2021). A site's number counts its element's sites in the structure's order. The gradients are calculated with harder PAW data than usual, which can change the gradients at elements other than Np by about a tenth.", "Spin–orbit coupling is left out, which can move the gradients at and beside Np. In our tests it moved some heavy elements' by next to nothing, and Bi's in Bi₂Se₃ by over half.", "The remaining notes are on the crystal's structure and ground state.", "Where empty 5f levels set the gap, that in r²SCAN can be far narrower than a hybrid functional's, and we haven't tested it against measurement.", "With spin–orbit coupling a gap in r²SCAN is usually too narrow, so it needn't be nearer the real one than the gap without."], "values": {"sites": {"Cs1": {"Vzz_1e21_V_per_m2": -27.6, "asymmetry": 0.1, "isotope": "133Cs", "quadrupole_coupling_size_MHz": 2.29, "highest_NQR_line_MHz": 0.49}, "Cs2": {"Vzz_1e21_V_per_m2": -18.2, "asymmetry": 0.33, "isotope": "133Cs", "quadrupole_coupling_size_MHz": 1.51, "highest_NQR_line_MHz": 0.319}, "K": {"Vzz_1e21_V_per_m2": 3.59, "asymmetry": 0.17, "isotope": "39K", "quadrupole_coupling_size_MHz": 5.23, "highest_NQR_line_MHz": 2.63}, "Np": {"Vzz_1e21_V_per_m2": -4.27, "asymmetry": 0.33, "Vzz_axis": "at 71° to its shortest bond (to O)"}, "O1": {"Vzz_1e21_V_per_m2": 3.29, "asymmetry": 0.01, "isotope": "17O", "quadrupole_coupling_size_MHz": 2.03, "highest_NQR_line_MHz": 0.61}, "O2": {"Vzz_1e21_V_per_m2": 3.43, "asymmetry": 0.03, "isotope": "17O", "quadrupole_coupling_size_MHz": 2.12, "highest_NQR_line_MHz": 0.637}}}, "structure": {"cell": {"a": 6.655, "b": 11.506, "c": 6.906, "beta": 107.85}, "sites": [["Cs", "2a", 0, 0, 0], ["Cs", "4g", 0, 0.3268, 0], ["K", "4h", 0, 0.1661, 0.5], ["Np", "2d", 0, 0.5, 0.5], ["O", "4i", 0.313, 0, 0.6868], ["O", "8j", 0.1843, 0.3754, 0.6756]], "relaxed_in": "r²SCAN", "starting_structure": "a calculated one from the Alexandria database"}, "ground_state": {"method": "r²SCAN", "program": "dft", "energy_above_hull_meV_per_atom": 7, "magnetic_order": "none"}, "run_times": {"this_property": ["r²SCAN single point with electric field gradients (12 atoms, 180 k-points, 800 eV cutoff): 2.1 min on 4 vCPUs (Intel Xeon)."]}}